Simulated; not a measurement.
{"formula": "Mo3Si", "space_group": "Pm-3n", "property": "relaxed structure and ground state", "method": {"name": "MS2", "program": "VASP 6.6.1", "in_general": "The crystal is relaxed with density functional theory in VASP, a plane-wave PAW code, using MS2, a meta-GGA functional, with spin. DFT starts from a learned potential's guess (PET-MAD or PET-OMat) where that lies near the starting structure, and from the starting structure too where the guess goes far. A few collinear magnetic orders are tried wherever a moment survives, and the relaxation keeps the starting symmetry unless such an order lowers it. All this is at 0 K, for perfectly ordered crystals, without zero-point energy, spin–orbit coupling, a Hubbard U or long-range dispersion forces. VASP gives the energies, forces and stresses, and our own optimiser moves the atoms and the cell, with the stress corrected for the finite cutoff. In our tests, runs on one structure settled in states up to 0.17 eV per atom apart, and volumes were up to 8% too small."}, "structure": {"cell": {"a": 4.874}, "sites": [["Mo", "6c", 0.25, 0, 0.5], ["Si", "2a", 0, 0, 0]], "relaxed_in": "MS2", "starting_structure": "a measured one from the Crystallography Open Database", "before_relaxation": {"space_group": "Pm-3n", "cell": {"a": 4.889}, "sites": [["Mo", "6c", 0.25, 0, 0.5], ["Si", "2a", 0, 0, 0]]}}, "values": {"volume_Å3_per_atom": 14.47, "density_g_per_cm3": 9.06, "formation_energy_eV_per_atom": -0.263, "band_gap_eV": 0.0, "magnetic_order": "none"}, "measured": ["Measured at an unlisted temperature: a = 4.889 Å (Dopovidi Akademii Nauk Ukrains'koi RSR, Seriya A: Fiziko-Tekhnichni ta Matematichni Nauki, page 553, 1970; COD 1539541). The relaxed volume is 0.9% smaller."], "notes_on_the_results": {"notes": ["Relaxed Mo₃Si: space group Pm-3n, 8 atoms in the primitive cell, 14.47 Å³ per atom, 9.06 g/cm³", "Neighbours: Mo has 10 Mo (2 at 2.44 and 8 at 2.98 Å) and 4 Si at 2.72 Å. Si has 12 Mo at 2.72 Å [icosahedron].", "Formation energy: −0.263 eV per atom, from bcc Mo (space group Im-3m) and Si (space group Fd-3m).", "Magnetism: no moments. No lower state came from starting with parallel spins.", "Band gap (MS2): none, so it is a metal. The density of states at the Fermi level, averaged over about 0.1 eV, is 0.43 per eV per atom."]}, "run_times": {"this_calculation": ["VASP, MS2 single point, 4 runs (8 atoms): from 59 s (256 k-points, light settings) to 2.6 min (256 k-points, spin-polarised, light settings) on 4 vCPUs (AMD EPYC), summing to 6.9 min.", "The learned potential PET-OMat, finite-difference Hessian to precondition DFT's relaxation (8 atoms): 8 s on 4 vCPUs (AMD EPYC).", "VASP, MS2 relaxation (8 atoms, 256 k-points, 3 steps): 3.9 min on 4 vCPUs (AMD EPYC).", "VASP, MS2 single point with band energies (8 atoms, 500 k-points, bands at 72 k-points): 6.1 min on 4 vCPUs (AMD EPYC).", "Together these used 68 vCPU-minutes."]}}